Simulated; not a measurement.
{"formula": "Ba3WO6", "space_group": "P-1", "property": "effective masses", "method": {"name": "r²SCAN without spin–orbit coupling or phonons, as the bare bands' conductivity masses, averaged over each edge's carriers at 300 K", "program": "The DFT code and BoltzTraP2 26.3.1", "known_error": "We have no test on bands as narrow as its holes', whose masses depend strongly on the functional, and whose real carriers often hop as small polarons, while in our tests the electrons' masses of 12 semiconductors were 8% off HSE06's."}, "notes": ["A carrier's mass is the harmonic mean over directions.", "The distance to the next band is the least at one k-point, among the states within 0.1 eV of the edge.", "Coordinates of k are in the reciprocal axes of the conventional cell.", "The remaining notes are on the crystal's structure and ground state.", "In a wide-gap oxide of Ti, V, Nb, Ta, Mo or W, the gap in r²SCAN is typically 0 to 15% below the measured edge of absorption, by our tests."], "values": {"electron_mass_mₑ": 0.98, "electron_masses_by_direction_mₑ": {"at 22° from [1−10]": 0.7, "at 18° from [110]": 0.99, "at 5° from c": 1.6}, "electron_density_of_states_mass_mₑ": 1.4, "effective_density_of_conduction_states_at_300_K_per_cm3": 4.2e+19, "conduction_bottom_at": "Γ", "distance_to_the_next_conduction_band_eV": 0.12, "hole_mass_mₑ": 4.5, "hole_masses_by_direction_mₑ": {"at 7° from the normal to the bc plane": 2.1, "at 12° from the normal to the ab plane": 9.5, "at 13° from b": 12}, "hole_density_of_states_mass_mₑ": 7.6, "effective_density_of_valence_states_at_300_K_per_cm3": 5.2e+20, "valence_top_at": "zone-boundary point k = (0, 0.5, −0.5)", "distance_to_the_next_valence_band_eV": 0.03}, "structure": {"cell": {"a": 6.063, "b": 6.54, "c": 8.786, "alpha": 93.57, "beta": 90.07, "gamma": 90.28}, "sites": [["Ba", "2i", 0.2461, 0.2056, 0.2422], ["Ba", "2i", 0.2461, 0.7226, 0.4989], ["Ba", "2i", 0.2488, 0.6782, 0.0348], ["W", "2i", 0.2541, 0.2776, 0.7358], ["O", "2i", 0.0042, 0.4679, 0.7291], ["O", "2i", 0.069, 0.0519, 0.6858], ["O", "2i", 0.1975, 0.2668, 0.9531], ["O", "2i", 0.3074, 0.3223, 0.5255], ["O", "2i", 0.4427, 0.5228, 0.7912], ["O", "2i", 0.4832, 0.8803, 0.2571]], "relaxed_in": "r²SCAN", "starting_structure": "a calculated one from the Materials Project"}, "ground_state": {"method": "r²SCAN", "program": "dft", "energy_above_hull_meV_per_atom": 37, "magnetic_order": "none"}, "notes_on_the_results": {"notes": ["The remaining notes are on the crystal's structure and ground state.", "The crystal's relaxation began in space group P1 with 20 atoms in the primitive cell, and ended within 0.03 Å of the higher symmetry of space group P-1.", "The crystal lies 37 meV per atom above another structure of this formula, one built by analogy with a form of Sr₃WO₆, in space group P1."]}, "run_times": {"this_property": ["r²SCAN single point with band energies, 5 runs (20 atoms, 32 k-points): from 13 s (bands at 76 k-points) to 30 s (bands at 303 k-points) on 16 vCPUs (AMD EPYC), summing to 1.9 min.", "BoltzTraP2, band interpolation and Boltzmann transport (20 atoms, 10 bands, 609 irreducible k-points): 8 s on 4 vCPUs (Intel Xeon).", "Together these used 31 vCPU-minutes."]}}